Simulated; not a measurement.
{"formula": "Ba6PSe2Cl3", "space_group": "C2/m", "property": "relaxed structure and formation energy", "method": {"name": "r²SCAN+rVV10", "program": "dft"}, "notes": ["A learned potential took the relaxation's first steps, and DFT finished it. No distortion of lower symmetry was looked for, except any that an order of spins or orbitals brings, so the crystal may be unstable against one.", "The hull is built from a list of measured and predicted phases of these elements, in the same method. Most of those were relaxed by a learned potential and then loosely by DFT, which in a few left the potential's cell as it was.", "The states at the Fermi level are averaged over about 0.1 eV.", "A label such as Ba1 counts that element's sites, in the structure's order.", "Our list of phases has no other structure of this formula, so none was compared."], "structure": {"cell": {"a": 7.983, "b": 13.849, "c": 7.785, "beta": 109.96}, "sites": [["Ba", "4i", 0.2444, 0, 0.7597], ["Ba", "8j", 0.2421, 0.1622, 0.2398], ["P", "2a", 0, 0, 0], ["Se", "4g", 0, 0.3335, 0], ["Cl", "2d", 0, 0.5, 0.5], ["Cl", "4h", 0, 0.1682, 0.5]], "relaxed_in": "r²SCAN+rVV10", "before_relaxation": {"source": "a calculated one from the Alexandria database", "space_group": "C2/m", "cell": {"a": 8.08, "b": 13.972, "c": 7.972, "beta": 109.7}, "sites": [["Ba", "4i", 0.2446, 0, 0.7646], ["Ba", "8j", 0.2401, 0.1617, 0.2352], ["P", "2a", 0, 0, 0], ["Se", "4g", 0, 0.3334, 0], ["Cl", "2d", 0, 0.5, 0.5], ["Cl", "4h", 0, 0.1677, 0.5]]}}, "values": {"formation_energy_eV_per_atom": -2.227, "energy_above_hull_meV_per_atom": 5, "cohesive_energy_eV_per_atom": 4.41, "band_gap_eV": 0.0, "states_at_fermi_level_per_eV_per_atom": 0.34, "unenhanced_sommerfeld_coefficient_mJ_per_K2_per_mol_of_atoms": 0.8, "density_g_per_cm3": 4.59, "volume_Å3_per_atom": 33.71, "magnetic_order": "none", "dimensions_of_bonding": 3, "is_polar": false, "nearest_neighbours_Å": {"Ba–P": 3.13, "Ba–Se": 3.22, "Ba–Cl": 3.24}, "neighbours": {"Ba1": "1 P at 3.13 Å, 2 Se at 3.22 Å and 3 Cl (2 at 3.26 and 1 at 3.33 Å) [BaPSe₂Cl₃ octahedron]", "Ba2": "1 P at 3.13 Å, 2 Se at 3.22 Å and 3 Cl (1 at 3.24, 1 at 3.25 and 1 at 3.32 Å) [BaPSe₂Cl₃ octahedron]", "P": "6 Ba at 3.13 Å", "Se": "6 Ba at 3.22 Å", "Cl1": "6 Ba (4 at 3.25 and 2 at 3.33 Å)", "Cl2": "6 Ba (2 at 3.24, 2 at 3.26 and 2 at 3.32 Å)"}, "lowest_mixture_of_other_formulas": [{"formula": "Ba6P2SeCl3", "space_group": "C2/m", "share_of_atoms": 0.5, "formation_energy_eV_per_atom": -2.123, "structure_is_from": "Alexandria"}, {"formula": "Ba6Se5Cl", "space_group": "C2/m", "share_of_atoms": 0.3, "formation_energy_eV_per_atom": -2.385, "structure_is_from": "Alexandria"}, {"formula": "BaCl2", "space_group": "Pnma", "share_of_atoms": 0.15, "formation_energy_eV_per_atom": -3.03, "structure_is_from": "the Materials Project"}, {"formula": "Ba", "share_of_atoms": 0.05}], "energy_above_that_mixture_meV_per_atom": 5}, "notes_on_the_results": {"notes": ["Through its 1 P, 2 Se and 3 Cl, each Ba shares edges with 12 Ba, and corners with 6 Ba (Ba–P/Se/Cl–Ba 177 to 180°).", "The formation energy is relative to bcc Ba, black P (measured enthalpies usually start from red P or else from white P, which lies higher), trigonal Se and Cl₂ molecules.", "No moments survive from a start with parallel spins."], "on_the_method": {"known_error": "On compounds with a large volume per atom in our tests, it missed measured formation enthalpies by 0.06 eV per atom and volumes by 1.7% on average. Its competing phases and elements may have used any of our builds. Put on one zero, their energies agreed within 0.13 meV per atom in nine of ten, but about one magnetic run in fifty ended in another state."}}, "run_times": {"relaxation_and_ground_state": ["The learned potential PET-MAD, first guess at the structure, which DFT may not use (12 atoms): 17 s on 4 vCPUs (Intel Xeon).", "r²SCAN+rVV10 single point (12 atoms, 3×3×3 k-mesh, spin-polarised): 34 s on 4 vCPUs (Intel Xeon).", "r²SCAN+rVV10 single point, 3 runs (12 atoms): from 7 s (100 k-points, light settings) to 15 s (240 k-points) on 16 vCPUs, summing to 34 s.", "r²SCAN+rVV10 relaxation (12 atoms, 96 k-points, 5 steps): 26 s on 16 vCPUs (Intel Xeon).", "r²SCAN+rVV10 single point with band energies (12 atoms, 5×5×5 k-mesh, bands at 186 k-points): 27 s on 16 vCPUs (Intel Xeon).", "Together these used 27 vCPU-minutes."]}}